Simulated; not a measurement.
{"material": "amorphous Ge₁₀As₅Te₈₅", "nominal_atomic_percent": {"As": 5.0, "Ge": 10.0, "Te": 85.0}, "how_its_cells_were_made": "A learned potential (a NEP) cooled 6 melts of about 100 atoms (starting temperature 1200 K) at 0.7 K/ps, under 0.3 GPa, and another, PET-MAD, annealed them. VASP, in r²SCAN+rVV10 without spin, then relaxed each glass's atoms and volume at 0 K. The melts were cooled under a load, which was chosen to bring six trial glasses near their measured densities. So fast a quench leaves more disorder than a real glass has, and the composition may really crystallise or unmix.", "cell": "Number 6 of 6. One cell's values scatter about the glass's.", "atoms_in_the_cell": {"As": 6, "Ge": 10, "Te": 86}, "structure": {"method": "A learned potential's quench, last relaxed in r²SCAN+rVV10 by our DFT code.", "cubic_cell_side_angstrom": 15.476, "positions_angstrom": {"As": [[9.61, 11.81, 13.87], [14.06, 4.37, 13.19], [6.74, 2.81, 6.32], [0.66, 12.73, 12.62], [10.26, 0.67, 1.83], [15.35, 10.73, 3.33]], "Ge": [[13.98, 14.6, 1.17], [3.68, 6.38, 8.87], [5.64, 14.1, 7.2], [8.01, 14.11, 4.07], [1.41, 11.71, 1.55], [14.63, 4.02, 9.69], [2.8, 8.32, 5.57], [0.8, 1.5, 8.32], [4.54, 10.24, 8.55], [9.16, 2.11, 6.12]], "Te": [[12.65, 13.64, 14.59], [4.28, 1.73, 13.22], [4.15, 11.08, 10.96], [7.02, 2.35, 12.6], [5.65, 14.98, 4.73], [7.27, 0.12, 8.57], [8.21, 11.47, 4.29], [6.43, 11.61, 7.28], [4.76, 4.03, 9.43], [13.33, 7.13, 11.87], [10.21, 2.77, 8.44], [10.74, 11.84, 7.14], [8.26, 14.5, 1.46], [12.15, 0.78, 8.6], [3.93, 6.6, 14.92], [5.77, 7.92, 8.44], [14.64, 14.72, 11.62], [7.42, 11.54, 12.48], [4.27, 3.3, 2.76], [4.38, 14.36, 14.11], [14.61, 6.64, 9.47], [2.27, 7.27, 10.93], [8.7, 6.04, 12.17], [0.74, 10.94, 10.66], [13.57, 10.25, 10.04], [6.56, 4.67, 4.47], [2.5, 0.9, 6.38], [10.53, 0.13, 10.83], [10.26, 11.33, 2.45], [4.89, 15.16, 1.25], [15.24, 14.59, 8.94], [2.28, 10.4, 14.89], [5.39, 8.41, 5.13], [0.01, 8.09, 13.54], [9.29, 7.33, 3.06], [4.76, 11.55, 15.19], [13.57, 9.44, 1.82], [8.78, 8.1, 14.56], [0.76, 5.23, 3.65], [13.43, 11.73, 7.66], [8.92, 11.98, 10.05], [3.67, 0.25, 10.79], [10.62, 0.96, 14.7], [13.51, 5.46, 3.43], [1.83, 12.54, 5.11], [13.35, 13.43, 3.42], [3.19, 14.14, 8.13], [3.59, 12.25, 2.9], [10.71, 6.2, 10.16], [6.06, 5.0, 14.14], [9.93, 8.96, 9.86], [0.13, 6.34, 0.22], [9.6, 9.21, 7.02], [2.16, 6.03, 6.73], [2.47, 1.01, 2.33], [8.32, 10.68, 0.47], [7.25, 4.52, 8.29], [1.02, 14.21, 0.61], [8.3, 15.43, 13.46], [15.46, 14.64, 4.83], [6.91, 6.9, 1.67], [9.84, 15.06, 5.67], [9.84, 3.91, 13.73], [12.07, 9.41, 4.21], [8.78, 2.75, 2.51], [5.33, 9.06, 2.43], [5.79, 2.48, 0.58], [0.74, 2.5, 4.27], [1.97, 4.44, 14.87], [1.49, 8.57, 3.3], [14.56, 3.14, 7.21], [10.67, 3.34, 4.42], [6.13, 14.46, 10.79], [14.27, 11.49, 14.06], [12.8, 5.97, 6.03], [12.13, 5.0, 14.86], [12.8, 3.05, 11.31], [11.25, 12.98, 11.2], [2.18, 10.13, 7.37], [10.79, 9.53, 13.15], [15.25, 2.24, 14.53], [4.2, 8.52, 12.44], [1.52, 3.03, 10.37], [13.79, 8.55, 6.23], [13.54, 1.74, 1.18], [8.58, 6.41, 5.6]]}}, "density": {"method": "The volume that VASP's r²SCAN+rVV10 gave after the learned potential's quench.", "known_error": "It was about 4% under the measured density in 32 chalcogenide glasses and films.", "g_per_cm3": 5.44}, "thermal_conductivity": {"method": "Calculated by the harmonic theory of Allen and Feldman, in r²SCAN+rVV10 without spin, by our plane-wave PAW DFT code. That relaxed the cell's atoms again at its volume, to 0.003 eV/Å, and found its force constants by perturbation theory, at 300 eV and Γ. They were interpolated to 4×4×4 wavevectors, with the long-ranged forces of the Born charges. A mode's diffusivity sums its couplings to the others by the heat flux, and we gave that sum's delta function a Gaussian's standard deviation of 0.25 meV, which is four spacings of the lower half of the modes. The modes have Bose–Einstein statistics, and the structure is frozen at every temperature. Anharmonicity, the long free paths of sound waves, any electrons' heat and a film's interfaces are left out.", "known_error": "It usually reads low, and it failed its check on changes. For about 35 chalcogenide glasses and films at room temperature, it gave a median of about 0.75 of the measured value, and 0.6 to 1.15 for eight in ten. Most bulk selenides read about 0.7, as did Ge₂Sb₂Te₅, the best-measured film, while one laboratory's films and two Te-rich glasses mostly read high. It followed the changes among bulk Ge–Ga–Se glasses, but among like tellurides it did worse than assuming none. Other temperatures are unchecked, and many such glasses soften or crystallise below 600 K.", "at_300_k_w_per_m_k": 0.127, "along_x_y_and_z_at_300_k_w_per_m_k": [0.111, 0.141, 0.13], "by_temperature_w_per_m_k": {"100 K": 0.121, "150 K": 0.125, "200 K": 0.126, "250 K": 0.127, "300 K": 0.127, "400 K": 0.128, "500 K": 0.128, "600 K": 0.128}}, "dielectric_response": {"method": "Perturbation theory in r²SCAN+rVV10 by our DFT code, on one shifted k-point, with the ions' part from the harmonic modes at Γ. One soft mode can dominate that part in a cell.", "known_error": "These weren't checked against measurements, and defect levels in a quenched cell's gap can inflate them. In 99 chalcogenide cells the electronic constant was a median 6% above that of a method in VASP, and the static one 9%. In this cell, the program warned that the k-points may be too few for this response.", "electronic_dielectric_constant": 19.0, "static_dielectric_constant": 42.1, "mean_born_charges_e": {"As": 1.31, "Ge": 2.16, "Te": -0.34}}, "run_times": ["r²SCAN+rVV10 relaxation, perturbation theory with a field and Allen–Feldman sums in our DFT code (102 atoms): 3,786 s on 16 vCPUs (AMD EPYC)."]}